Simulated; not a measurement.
{"material": "YGa₂ on AlN(0001)", "family": "contacts to nitride semiconductors", "design": {"semiconductor": "AlN", "face": "(0001)", "contact": "YGa2"}, "name": "YGa₂ on AlN(0001)", "semiconductor": "AlN", "semiconductor_face": "(0001)", "contact": "YGa2", "contact_structure": "relaxed from COD 1523117", "contact_space_group": "P6/mmm", "spin": "none, so any magnetic order is left out", "terminating_element": null, "segregated_element": null, "method": "Periodic cells of alternating semiconductor and contact, each with two interfaces and its own orientation of the contact, which takes the strain. The learned potential PET-MAD chose each cell's endings and arrangement. Our DFT code then relaxed all but the semiconductor's middle in r²SCAN (PAW, 480 eV). A barrier joins r²SCAN's Fermi level to the bulk's HSE06 band edges through the electrostatic potential in that middle, with spin–orbit coupling in the valence edge. It is the named face's, and the interface energy is the mean of that face's and the opposite one's. The interface energy is against the bulk semiconductor and the strained contact, whose strain energy is the learned potential's, at the chemical potentials given, which are in the middle of any range that is left free, and against the pure element for any added atoms. That with no reservoir has each cell at the potentials that favour it least, of those that the two crystals allow. A relaxation has settled once its forces are under 0.12 eV/Å and the next step promises under 0.03 eV, or once they are under 0.35 eV/Å and two steps have gained under 0.03 eV.", "check_against_measurements": {"summary": "This method failed its comparison with measurements on such contacts. Against published electron barriers of 13 contacts on GaN and AlN, it was 1.16 eV off (root mean square), though studies of n-type and p-type layers differ by more than that among themselves. Within one study, the difference between two contacts was 1.00 eV off, which is worse than the 0.42 eV of predicting none. AlGaN₂, BN, most compounds and interface energies are unchecked. That comparison came before the search was made to favour stoichiometric faces, and a rerun of most of its cases was still worse than predicting none. The calculated gaps of GaN and AlN are 3.15 and 5.61 eV, against a measured 3.43 (Liu et al., MRS Proceedings) and 6.02 (Physical Review B 82, 075208, 2010). So these values are this method's, and aren't known to be a real contact's.", "properties": {}}, "notes": ["on this polar face the barrier is rough, as the potential's slope in the semiconductor's middle is followed in a straight line to the face", "every interface is clean and at 0 K; the search lets the outer 3 to 4 Å of each crystal mix, which for a reactive metal can take up most or all of the contact, as that may be only 11 Å thick", "the search is short and can miss the lowest arrangement, and the barriers have no image lowering or band bending", "the k-mesh is shifted to leave out the zone's centre, so states at a band's very edge aren't sampled; a negative barrier means that the Fermi level lies in the band, and its size is rough", "VASP supplied the band edges' small steps from the k-mesh to the true extrema, and the spin–orbit shift", "in choosing the cells, any more or less N than a stoichiometric face has was priced at whichever end of the semiconductor's range of chemical potentials favours it least", "the search could add or remove outer atoms, so the element that meets the contact needn't be the one that usually ends this face"], "electron_barrier_eV": 2.32, "hole_barrier_eV": 3.29, "hse06_band_gap_eV": 5.61, "interface_energy_J_per_m2": 1.74, "interface_energy_with_no_reservoir_J_per_m2": 2.04, "values_are": "means over the cells", "cells_without_a_result": 0, "barrier_standard_error_eV": 0.16, "barrier_standard_error_is": "from the 0.27 eV by which such a contact's cells usually scatter", "chemical_potentials_against_the_elements_eV": {"Al": -1.63, "N": -1.63, "Y": -1.18, "Ga": -0.59}, "cells": [{"contact_face": "(0001)", "contact_strains_percent": [-1.6, -1.6], "area_angstrom2": 58.5, "formula": "Al63Ga32N63Y16", "electron_barrier_eV": 2.48, "hole_barrier_eV": 3.13, "interface_energy_J_per_m2": 1.55, "rough_electron_barrier_at_the_opposite_face_eV": 2.36, "k_mesh": [4, 4, 1], "largest_force_eV_per_angstrom": 0.069, "relaxation_settled": true, "thickest_mixed_layer_angstrom": 0.0, "contact_atoms": 48, "contact_atoms_over_3.6_angstrom_from_the_semiconductors": 36, "structure_from_the_learned_potential": {"lattice_angstrom": [[-1.553, 8.069, 0.0], [-6.212, -5.38, 0.0], [0.77, 4.914, 39.813]], "species": ["Ga", "Ga", "Ga", "Ga", "Ga", "Ga", "Ga", "Ga", "Y", "Y", "Y", "Y", "N", "N", "N", "N", "N", "N", "N", "Al", "Al", "Al", "Al", "Al", "Al", "Al", "N", "N", "N", "N", "N", "N", "N", "Al", "Al", "Al", "Al", "Al", "Al", "Al", "N", "N", "N", "N", "N", "N", "N", "Al", "Al", "Al", "Al", "Al", "Al", "Al", "N", "N", "N", "N", "N", "N", "N", "Al", "Al", "Al", "Al", "Al", "Al", "Al", "N", "N", "N", "N", "N", "N", "N", "Al", "Al", "Al", "Al", "Al", "Al", "Al", "N", "N", "N", "N", "N", "N", "N", "Al", "Al", "Al", "Al", "Al", "Al", "Al", "N", "N", "N", "N", "N", "N", "N", "Al", "Al", "Al", "Al", "Al", "Al", "Al", "N", "N", "N", "N", "N", "N", "N", "Al", "Al", "Al", "Al", "Al", "Al", "Al", "N", "N", "N", "N", "N", "N", "N", "Al", "Al", "Al", "Al", "Al", "Al", "Al", "Ga", "Ga", "Ga", "Ga", "Ga", "Ga", "Ga", "Ga", "Y", "Y", "Y", "Y", "Ga", "Ga", "Ga", "Ga", "Ga", "Ga", "Ga", "Ga", "Y", "Y", "Y", "Y", "Ga", "Ga", "Ga", "Ga", "Ga", "Ga", "Ga", "Ga", "Y", "Y", "Y", "Y"], "cartesian_positions_angstrom": [[-4.649, -2.696, -14.588], [-5.469, 1.425, -14.492], [-1.596, -0.085, -14.494], [-2.224, 4.022, -14.492], [-0.749, 2.119, -14.199], [-4.556, 3.654, -14.201], [-3.981, -0.408, -14.204], [-1.543, 6.269, -13.974], [-3.093, 1.788, -12.234], [-6.67, 3.24, -12.189], [-6.256, -1.218, -12.195], [-2.567, -2.037, -12.196], [-4.659, -2.692, -10.51], [-3.056, 0.037, -10.365], [-1.616, 2.71, -10.366], [-4.652, 2.625, -10.368], [-3.163, 5.426, -10.248], [-6.224, -0.077, -10.252], [-7.696, 2.712, -10.251], [-4.599, -0.892, -9.694], [-4.681, 4.426, -9.695], [-6.25, -3.542, -9.696], [-6.182, 1.712, -9.651], [-1.502, -0.833, -9.65], [-1.635, 4.491, -9.654], [-3.109, 1.79, -9.547], [-4.635, -0.908, -7.806], [-4.679, 4.466, -7.807], [-6.215, -3.563, -7.808], [-1.547, -0.879, -7.769], [-6.199, 1.778, -7.77], [-1.571, 4.478, -7.771], [-3.107, 1.792, -7.717], [-7.752, 2.699, -7.182], [-6.21, -0.018, -7.183], [-3.121, 5.384, -7.184], [-4.659, -2.691, -7.176], [-4.674, 2.69, -7.144], [-3.1, -0.014, -7.144], [-1.545, 2.7, -7.145], [-4.659, -2.691, -5.289], [-6.21, -0.007, -5.289], [-3.109, -0.004, -5.27], [-4.661, 2.693, -5.269], [0.004, 0.004, -5.288], [-1.549, 2.688, -5.27], [-3.112, 5.379, -5.289], [-6.209, -3.588, -4.671], [-1.556, 4.484, -4.677], [-4.662, -0.9, -4.671], [-6.213, 1.789, -4.676], [-1.55, -0.897, -4.677], [-3.106, 1.792, -4.67], [-4.66, 4.486, -4.671], [-6.212, -3.586, -2.781], [-1.553, 4.483, -2.781], [-4.659, -0.897, -2.781], [-6.212, 1.793, -2.781], [-1.553, -0.897, -2.781], [-3.106, 1.793, -2.781], [-4.659, 4.483, -2.781], [-4.659, -2.69, -2.193], [-6.212, 0.0, -2.193], [-3.106, 0.0, -2.193], [-4.659, 2.69, -2.193], [0.0, 0.0, -2.193], [-1.553, 2.69, -2.193], [-3.106, 5.38, -2.193], [-4.659, -2.69, -0.294], [-6.212, 0.0, -0.294], [-3.106, 0.0, -0.294], [-4.659, 2.69, -0.294], [0.0, 0.0, -0.294], [-1.553, 2.69, -0.294], [-3.106, 5.38, -0.294], [-6.212, -3.586, 0.294], [-1.553, 4.483, 0.294], [-4.659, -0.897, 0.294], [-6.212, 1.793, 0.294], [-1.553, -0.897, 0.294], [-3.106, 1.793, 0.294], [-4.659, 4.483, 0.294], [-6.212, -3.586, 2.193], [-1.553, 4.483, 2.193], [-4.659, -0.897, 2.193], [-6.212, 1.793, 2.193], [-1.553, -0.897, 2.193], [-3.106, 1.793, 2.193], [-4.659, 4.483, 2.193], [-4.659, -2.69, 2.781], [-6.212, 0.0, 2.781], [-3.106, 0.0, 2.781], [-4.659, 2.69, 2.781], [0.0, 0.0, 2.781], [-1.553, 2.69, 2.781], [-3.106, 5.38, 2.781], [-4.66, -2.692, 4.691], [-6.213, 0.002, 4.688], [-3.108, 0.002, 4.691], [-4.66, 2.688, 4.688], [0.002, 0.0, 4.689], [-1.554, 2.69, 4.688], [-3.103, 5.38, 4.691], [-6.217, -3.588, 5.264], [-1.549, 4.481, 5.264], [-4.663, -0.897, 5.257], [-6.212, 1.794, 5.268], [-1.552, -0.893, 5.256], [-3.106, 1.798, 5.264], [-4.656, 4.48, 5.256], [-1.556, -0.885, 7.169], [-4.647, 4.481, 7.169], [-4.666, -0.903, 7.169], [-6.22, -3.592, 7.182], [-3.107, 1.805, 7.182], [-1.543, 4.48, 7.183], [-6.211, 1.794, 7.193], [-3.094, 5.391, 7.715], [-3.12, 0.007, 7.714], [-4.655, -2.704, 7.712], [-0.004, -0.002, 7.752], [-4.659, 2.695, 7.754], [-6.208, -0.001, 7.754], [-1.553, 2.691, 7.763], [-3.071, 5.425, 9.621], [-3.16, 0.01, 9.621], [-4.639, -2.74, 9.618], [-0.017, -0.012, 9.689], [-4.662, 2.712, 9.693], [-6.194, -0.009, 9.693], [-1.554, 2.689, 9.708], [-4.596, 4.522, 10.217], [-1.616, -0.858, 10.218], [-4.66, -0.968, 10.211], [-3.116, 1.785, 10.276], [-1.559, 4.494, 10.277], [-6.199, -3.588, 10.271], [-6.214, 1.794, 10.294], [-3.115, -1.813, 12.7], [-3.175, 4.384, 12.8], [-2.234, 0.413, 12.806], [-5.484, -2.165, 12.8], [-6.213, 1.775, 12.959], [-6.126, -4.433, 12.933], [-7.102, -0.423, 12.941], [-3.868, 2.11, 12.946], [-2.375, 6.742, 14.91], [-5.387, 4.034, 14.91], [-4.676, -0.079, 14.91], [-1.554, 2.668, 14.963], [-7.005, -0.461, 16.883], [-5.444, -2.252, 17.19], [-3.888, 2.203, 16.876], [-2.318, 0.428, 17.192], [-6.198, -4.499, 16.881], [-6.214, 1.77, 17.207], [-3.108, -1.814, 16.919], [-3.116, 4.45, 17.192], [-1.554, 2.67, 19.153], [-4.656, -0.019, 19.152], [-2.331, 6.7, 19.152], [-5.441, 4.015, 19.152], [-6.99, -0.468, 21.082], [-5.435, -2.263, 21.435], [-3.882, 2.22, 21.078], [-2.332, 0.426, 21.442], [-6.213, -4.508, 21.083], [-6.21, 1.773, 21.443], [-3.103, -1.815, 21.082], [-3.105, 4.459, 21.443], [-1.526, 2.651, 23.361], [-4.686, -0.035, 23.362], [-2.328, 6.703, 23.382], [-5.432, 4.048, 23.362]]}, "structure_relaxed_in_r2scan": {"lattice_angstrom": [[-1.553, 8.069, 0.0], [-6.212, -5.38, 0.0], [0.756, 4.907, 39.544]], "species": ["Ga", "Ga", "Ga", "Ga", "Ga", "Ga", "Ga", "Ga", "Y", "Y", "Y", "Y", "N", "N", "N", "N", "N", "N", "N", "Al", "Al", "Al", "Al", "Al", "Al", "Al", "N", "N", "N", "N", "N", "N", "N", "Al", "Al", "Al", "Al", "Al", "Al", "Al", "N", "N", "N", "N", "N", "N", "N", "Al", "Al", "Al", "Al", "Al", "Al", "Al", "N", "N", "N", "N", "N", "N", "N", "Al", "Al", "Al", "Al", "Al", "Al", "Al", "N", "N", "N", "N", "N", "N", "N", "Al", "Al", "Al", "Al", "Al", "Al", "Al", "N", "N", "N", "N", "N", "N", "N", "Al", "Al", "Al", "Al", "Al", "Al", "Al", "N", "N", "N", "N", "N", "N", "N", "Al", "Al", "Al", "Al", "Al", "Al", "Al", "N", "N", "N", "N", "N", "N", "N", "Al", "Al", "Al", "Al", "Al", "Al", "Al", "N", "N", "N", "N", "N", "N", "N", "Al", "Al", "Al", "Al", "Al", "Al", "Al", "Ga", "Ga", "Ga", "Ga", "Ga", "Ga", "Ga", "Ga", "Y", "Y", "Y", "Y", "Ga", "Ga", "Ga", "Ga", "Ga", "Ga", "Ga", "Ga", "Y", "Y", "Y", "Y", "Ga", "Ga", "Ga", "Ga", "Ga", "Ga", "Ga", "Ga", "Y", "Y", "Y", "Y"], "cartesian_positions_angstrom": [[-4.644, -2.69, -14.563], [-5.454, 1.4, -14.419], [-1.571, -0.056, -14.444], [-2.251, 4.034, -14.432], [-0.746, 2.155, -14.175], [-4.581, 3.642, -14.187], [-3.943, -0.416, -14.186], [-1.541, 6.279, -14.016], [-3.087, 1.801, -12.226], [-6.72, 3.241, -12.197], [-6.246, -1.155, -12.207], [-2.517, -2.072, -12.204], [-4.659, -2.692, -10.473], [-3.057, 0.043, -10.316], [-1.617, 2.711, -10.309], [-4.647, 2.629, -10.313], [-3.165, 5.428, -10.206], [-6.221, -0.074, -10.212], [-7.695, 2.716, -10.211], [-4.595, -0.893, -9.693], [-4.686, 4.428, -9.69], [-6.25, -3.536, -9.694], [-6.18, 1.719, -9.649], [-1.505, -0.831, -9.648], [-1.632, 4.493, -9.651], [-3.109, 1.794, -9.534], [-4.634, -0.909, -7.782], [-4.682, 4.468, -7.78], [-6.213, -3.56, -7.782], [-1.546, -0.878, -7.746], [-6.199, 1.778, -7.747], [-1.572, 4.48, -7.747], [-3.107, 1.792, -7.689], [-7.751, 2.701, -7.19], [-6.209, -0.018, -7.19], [-3.122, 5.386, -7.19], [-4.659, -2.69, -7.174], [-4.674, 2.691, -7.147], [-3.1, -0.013, -7.146], [-1.545, 2.702, -7.148], [-4.659, -2.69, -5.274], [-6.21, -0.006, -5.28], [-3.109, -0.004, -5.257], [-4.661, 2.694, -5.257], [0.004, 0.005, -5.28], [-1.548, 2.689, -5.258], [-3.112, 5.381, -5.28], [-6.209, -3.588, -4.677], [-1.556, 4.486, -4.685], [-4.662, -0.899, -4.677], [-6.214, 1.789, -4.684], [-1.548, -0.896, -4.684], [-3.106, 1.793, -4.678], [-4.659, 4.487, -4.677], [-6.212, -3.586, -2.781], [-1.553, 4.483, -2.781], [-4.659, -0.897, -2.781], [-6.212, 1.793, -2.781], [-1.553, -0.897, -2.781], [-3.106, 1.793, -2.781], [-4.659, 4.483, -2.781], [-4.659, -2.69, -2.193], [-6.212, 0.0, -2.193], [-3.106, 0.0, -2.193], [-4.659, 2.69, -2.193], [0.0, 0.0, -2.193], [-1.553, 2.69, -2.193], [-3.106, 5.38, -2.193], [-4.659, -2.69, -0.294], [-6.212, 0.0, -0.294], [-3.106, 0.0, -0.294], [-4.659, 2.69, -0.294], [0.0, 0.0, -0.294], [-1.553, 2.69, -0.294], [-3.106, 5.38, -0.294], [-6.212, -3.586, 0.294], [-1.553, 4.483, 0.294], [-4.659, -0.897, 0.294], [-6.212, 1.793, 0.294], [-1.553, -0.897, 0.294], [-3.106, 1.793, 0.294], [-4.659, 4.483, 0.294], [-6.212, -3.586, 2.193], [-1.553, 4.483, 2.193], [-4.659, -0.897, 2.193], [-6.212, 1.793, 2.193], [-1.553, -0.897, 2.193], [-3.106, 1.793, 2.193], [-4.659, 4.483, 2.193], [-4.659, -2.69, 2.781], [-6.212, 0.0, 2.781], [-3.106, 0.0, 2.781], [-4.659, 2.69, 2.781], [0.0, 0.0, 2.781], [-1.553, 2.69, 2.781], [-3.106, 5.38, 2.781], [-4.66, -2.692, 4.681], [-6.212, 0.002, 4.68], [-3.107, 0.002, 4.681], [-4.66, 2.689, 4.68], [0.001, -0.0, 4.68], [-1.554, 2.69, 4.68], [-3.103, 5.379, 4.681], [-6.216, -3.588, 5.273], [-1.549, 4.481, 5.274], [-4.661, -0.897, 5.267], [-6.212, 1.793, 5.276], [-1.553, -0.894, 5.267], [-3.106, 1.797, 5.274], [-4.657, 4.482, 5.267], [-1.559, -0.889, 7.164], [-4.649, 4.484, 7.163], [-4.663, -0.905, 7.164], [-6.22, -3.589, 7.173], [-3.106, 1.8, 7.175], [-1.547, 4.479, 7.176], [-6.211, 1.793, 7.182], [-3.095, 5.39, 7.746], [-3.12, 0.004, 7.748], [-4.657, -2.704, 7.744], [-0.007, -0.002, 7.767], [-4.657, 2.698, 7.769], [-6.206, -0.004, 7.77], [-1.554, 2.689, 7.788], [-3.07, 5.422, 9.64], [-3.16, 0.006, 9.644], [-4.642, -2.742, 9.638], [-0.02, -0.014, 9.672], [-4.66, 2.719, 9.675], [-6.189, -0.01, 9.678], [-1.555, 2.688, 9.706], [-4.6, 4.519, 10.264], [-1.607, -0.86, 10.264], [-4.663, -0.967, 10.266], [-3.12, 1.791, 10.304], [-1.548, 4.49, 10.302], [-6.208, -3.597, 10.302], [-6.211, 1.796, 10.289], [-3.116, -1.815, 12.731], [-3.15, 4.405, 12.743], [-2.27, 0.426, 12.75], [-5.474, -2.2, 12.735], [-6.221, 1.77, 12.863], [-6.164, -4.452, 12.896], [-7.063, -0.454, 12.909], [-3.877, 2.151, 12.893], [-2.355, 6.714, 14.796], [-5.42, 4.022, 14.787], [-4.657, -0.04, 14.791], [-1.571, 2.661, 14.866], [-7.001, -0.469, 16.912], [-5.439, -2.255, 16.905], [-3.894, 2.214, 16.902], [-2.328, 0.425, 16.892], [-6.208, -4.505, 16.92], [-6.218, 1.773, 16.906], [-3.114, -1.815, 16.92], [-3.12, 4.461, 16.932], [-1.562, 2.669, 18.972], [-4.663, -0.019, 18.979], [-2.337, 6.712, 18.979], [-5.437, 4.007, 18.987], [-6.997, -0.467, 21.05], [-5.442, -2.257, 21.064], [-3.888, 2.22, 21.053], [-2.332, 0.433, 21.081], [-6.217, -4.504, 21.049], [-6.215, 1.774, 21.073], [-3.109, -1.81, 21.039], [-3.111, 4.467, 21.074], [-1.536, 2.66, 23.132], [-4.678, -0.03, 23.136], [-2.332, 6.71, 23.154], [-5.446, 4.046, 23.132]]}}, {"contact_face": "(10-11)", "contact_strains_percent": [-0.8, -2.1], "area_angstrom2": 66.8, "formula": "Al72Ga27N72Y17", "electron_barrier_eV": 2.21, "hole_barrier_eV": 3.4, "interface_energy_J_per_m2": 1.8, "rough_electron_barrier_at_the_opposite_face_eV": 2.01, "k_mesh": [4, 4, 1], "largest_force_eV_per_angstrom": 0.106, "relaxation_settled": true, "thickest_mixed_layer_angstrom": 0.0, "contact_atoms": 44, "contact_atoms_over_3.6_angstrom_from_the_semiconductors": 30, "structure_from_the_learned_potential": {"lattice_angstrom": [[-1.553, 8.069, 0.0], [-7.765, -2.69, 0.0], [-0.748, 0.964, 36.701]], "species": ["Ga", "Y", "Ga", "Y", "Y", "Ga", "Ga", "Ga", "Ga", "Ga", "Ga", "Ga", "Y", "Y", "Y", "Y", "Y", "N", "N", "N", "N", "N", "N", "N", "N", "Al", "Al", "Al", "Al", "Al", "Al", "Al", "Al", "N", "N", "N", "N", "N", "N", "N", "N", "Al", "Al", "Al", "Al", "Al", "Al", "Al", "Al", "N", "N", "N", "N", "N", "N", "N", "N", "Al", "Al", "Al", "Al", "Al", "Al", "Al", "Al", "N", "N", "N", "N", "N", "N", "N", "N", "Al", "Al", "Al", "Al", "Al", "Al", "Al", "Al", "N", "N", "N", "N", "N", "N", "N", "N", "Al", "Al", "Al", "Al", "Al", "Al", "Al", "Al", "N", "N", "N", "N", "N", "N", "N", "N", "Al", "Al", "Al", "Al", "Al", "Al", "Al", "Al", "N", "N", "N", "N", "N", "N", "N", "N", "Al", "Al", "Al", "Al", "Al", "Al", "Al", "Al", "N", "N", "N", "N", "N", "N", "N", "N", "Al", "Al", "Al", "Al", "Al", "Al", "Al", "Al", "N", "N", "N", "N", "N", "N", "N", "N", "Al", "Al", "Al", "Al", "Al", "Al", "Al", "Al", "Ga", "Ga", "Ga", "Ga", "Ga", "Ga", "Y", "Y", "Y", "Ga", "Ga", "Ga", "Y", "Y", "Y", "Ga", "Ga", "Ga", "Ga", "Ga", "Ga", "Y", "Y", "Y", "Ga", "Ga", "Ga"], "cartesian_positions_angstrom": [[-7.177, -1.886, -16.158], [-1.894, 2.354, -15.803], [-4.855, 1.848, -15.62], [-7.602, 3.337, -15.709], [-4.051, -1.188, -15.708], [-2.81, 5.16, -15.147], [-6.787, 0.307, -15.171], [-2.609, 7.625, -14.648], [-5.073, 4.114, -14.267], [-7.562, 5.756, -13.828], [-3.14, 0.793, -13.694], [-8.466, 1.375, -13.707], [-5.716, 1.308, -12.464], [-0.492, 1.487, -12.317], [-3.107, 3.437, -12.126], [-8.902, 3.631, -12.077], [-5.004, 6.384, -12.04], [-3.08, 5.354, -10.533], [-4.646, 2.645, -10.421], [-7.755, -2.672, -10.362], [-1.582, 2.623, -10.362], [-6.27, 0.068, -10.364], [-3.136, -0.122, -10.284], [-6.162, 5.442, -10.277], [-7.772, 2.778, -10.278], [-3.122, 1.67, -9.702], [-1.506, 4.438, -9.692], [-3.092, 7.173, -9.686], [-4.679, 4.443, -9.688], [-7.699, 4.574, -9.632], [-6.244, 1.849, -9.641], [-4.737, -0.851, -9.609], [-7.753, -0.869, -9.6], [-1.556, 4.471, -7.82], [-4.643, 4.472, -7.815], [-3.11, 1.774, -7.811], [-3.09, 7.152, -7.808], [-7.758, 4.504, -7.766], [-6.212, 1.805, -7.774], [-7.768, -0.893, -7.754], [-4.687, -0.884, -7.745], [-3.099, 5.369, -7.176], [-3.103, -0.013, -7.177], [-7.773, 2.701, -7.175], [-1.574, 2.683, -7.17], [-4.647, 2.682, -7.169], [-6.2, 5.384, -7.161], [-1.554, 8.064, -7.153], [-6.22, 0.016, -7.129], [-6.217, 0.004, -5.262], [-7.771, 2.69, -5.291], [-3.101, -0.004, -5.291], [-4.656, 2.688, -5.288], [-6.204, 5.376, -5.281], [-0.003, -0.001, -5.278], [-1.56, 2.69, -5.289], [-3.105, 5.376, -5.294], [-7.771, -0.896, -4.668], [-1.554, 4.482, -4.671], [-4.656, -0.897, -4.671], [-6.214, 1.799, -4.669], [-7.764, 4.483, -4.672], [-3.106, 7.169, -4.67], [-3.107, 1.788, -4.671], [-4.655, 4.48, -4.67], [-7.765, -0.897, -2.781], [-1.553, 4.483, -2.781], [-4.659, -0.897, -2.781], [-6.212, 1.793, -2.781], [-7.765, 4.483, -2.781], [-3.106, 7.173, -2.781], [-3.106, 1.793, -2.781], [-4.659, 4.483, -2.781], [-6.212, 0.0, -2.193], [-7.765, 2.69, -2.193], [-3.106, 0.0, -2.193], [-4.659, 2.69, -2.193], [-6.212, 5.38, -2.193], [0.0, 0.0, -2.193], [-1.553, 2.69, -2.193], [-3.106, 5.38, -2.193], [-6.212, 0.0, -0.294], [-7.765, 2.69, -0.294], [-3.106, 0.0, -0.294], [-4.659, 2.69, -0.294], [-6.212, 5.38, -0.294], [0.0, 0.0, -0.294], [-1.553, 2.69, -0.294], [-3.106, 5.38, -0.294], [-7.765, -0.897, 0.294], [-1.553, 4.483, 0.294], [-4.659, -0.897, 0.294], [-6.212, 1.793, 0.294], [-7.765, 4.483, 0.294], [-3.106, 7.173, 0.294], [-3.106, 1.793, 0.294], [-4.659, 4.483, 0.294], [-7.765, -0.897, 2.193], [-1.553, 4.483, 2.193], [-4.659, -0.897, 2.193], [-6.212, 1.793, 2.193], [-7.765, 4.483, 2.193], [-3.106, 7.173, 2.193], [-3.106, 1.793, 2.193], [-4.659, 4.483, 2.193], [-6.212, 0.0, 2.781], [-7.765, 2.69, 2.781], [-3.106, 0.0, 2.781], [-4.659, 2.69, 2.781], [-6.212, 5.38, 2.781], [0.0, 0.0, 2.781], [-1.553, 2.69, 2.781], [-3.106, 5.38, 2.781], [-6.216, 0.002, 4.696], [-7.768, 2.687, 4.69], [-3.105, 0.005, 4.69], [-4.651, 2.682, 4.691], [-6.211, 5.379, 4.694], [-0.004, 0.003, 4.696], [-1.558, 2.693, 4.694], [-3.095, 5.377, 4.691], [-7.776, -0.89, 5.258], [-1.547, 4.477, 5.277], [-4.657, -0.89, 5.249], [-6.212, 1.801, 5.254], [-7.77, 4.478, 5.249], [-3.113, 7.17, 5.254], [-3.098, 1.792, 5.277], [-4.648, 4.477, 5.239], [-4.64, 4.474, 7.139], [-4.658, -0.887, 7.17], [-7.772, 4.48, 7.17], [-3.121, 7.167, 7.171], [-6.213, 1.812, 7.171], [-7.783, -0.884, 7.179], [-3.088, 1.787, 7.223], [-1.537, 4.473, 7.223], [-6.192, 5.37, 7.661], [-6.223, 0.015, 7.692], [-0.017, 0.005, 7.692], [-4.654, 2.697, 7.73], [-3.108, 5.374, 7.73], [-7.754, 2.699, 7.76], [-3.107, -0.012, 7.761], [-1.549, 2.689, 7.81], [-6.176, 5.36, 9.55], [-6.235, 0.029, 9.593], [-0.036, 0.008, 9.595], [-4.656, 2.706, 9.638], [-3.119, 5.37, 9.639], [-7.737, 2.736, 9.747], [-3.132, -0.046, 9.748], [-1.547, 2.688, 9.85], [-7.76, 4.588, 10.13], [-4.749, -0.952, 10.132], [-6.179, 1.786, 10.249], [-3.083, 7.149, 10.25], [-4.665, 4.487, 10.256], [-7.712, -0.925, 10.281], [-3.164, 1.764, 10.326], [-1.556, 4.549, 10.325], [-6.158, -1.824, 12.449], [-4.312, 1.927, 12.668], [-2.27, 5.465, 12.668], [-6.394, 0.623, 12.903], [-0.63, -0.15, 12.908], [-4.404, 4.338, 13.058], [-1.561, 2.698, 13.031], [-7.249, 3.432, 13.096], [-3.494, -0.817, 13.092], [-7.333, 1.229, 15.225], [-1.637, 0.363, 15.225], [-5.326, 4.867, 15.313], [-6.524, -1.622, 15.546], [-4.469, 2.024, 15.68], [-2.432, 5.552, 15.683], [-1.506, 2.668, 16.008], [-7.262, 3.551, 16.001], [-3.611, -0.869, 15.992], [-8.386, 4.151, 18.04], [-4.683, -0.243, 18.05], [-2.676, 3.39, 17.987], [-5.42, 4.896, 18.429], [-1.771, 0.445, 18.342], [-7.476, 1.309, 18.368], [-6.565, -1.61, 18.663], [-4.551, 2.061, 18.844], [-2.568, 5.663, 18.974]]}, "structure_relaxed_in_r2scan": {"lattice_angstrom": [[-1.553, 8.069, 0.0], [-7.765, -2.69, 0.0], [-0.675, 1.121, 36.662]], "species": ["Ga", "Y", "Ga", "Y", "Y", "Ga", "Ga", "Ga", "Ga", "Ga", "Ga", "Ga", "Y", "Y", "Y", "Y", "Y", "N", "N", "N", "N", "N", "N", "N", "N", "Al", "Al", "Al", "Al", "Al", "Al", "Al", "Al", "N", "N", "N", "N", "N", "N", "N", "N", "Al", "Al", "Al", "Al", "Al", "Al", "Al", "Al", "N", "N", "N", "N", "N", "N", "N", "N", "Al", "Al", "Al", "Al", "Al", "Al", "Al", "Al", "N", "N", "N", "N", "N", "N", "N", "N", "Al", "Al", "Al", "Al", "Al", "Al", "Al", "Al", "N", "N", "N", "N", "N", "N", "N", "N", "Al", "Al", "Al", "Al", "Al", "Al", "Al", "Al", "N", "N", "N", "N", "N", "N", "N", "N", "Al", "Al", "Al", "Al", "Al", "Al", "Al", "Al", "N", "N", "N", "N", "N", "N", "N", "N", "Al", "Al", "Al", "Al", "Al", "Al", "Al", "Al", "N", "N", "N", "N", "N", "N", "N", "N", "Al", "Al", "Al", "Al", "Al", "Al", "Al", "Al", "N", "N", "N", "N", "N", "N", "N", "N", "Al", "Al", "Al", "Al", "Al", "Al", "Al", "Al", "Ga", "Ga", "Ga", "Ga", "Ga", "Ga", "Y", "Y", "Y", "Ga", "Ga", "Ga", "Y", "Y", "Y", "Ga", "Ga", "Ga", "Ga", "Ga", "Ga", "Y", "Y", "Y", "Ga", "Ga", "Ga"], "cartesian_positions_angstrom": [[-7.402, -1.953, -15.944], [-2.086, 2.347, -15.785], [-5.111, 1.872, -15.638], [-7.824, 3.3, -15.703], [-4.224, -1.145, -15.72], [-3.108, 5.156, -15.247], [-6.945, 0.249, -15.027], [-2.928, 7.515, -14.433], [-5.283, 4.126, -14.204], [-7.494, 5.73, -13.754], [-3.348, 0.879, -13.667], [-8.653, 1.406, -13.691], [-5.932, 1.43, -12.44], [-0.537, 1.464, -12.388], [-3.193, 3.423, -12.15], [-8.926, 3.679, -12.067], [-5.02, 6.448, -12.055], [-3.085, 5.356, -10.484], [-4.653, 2.66, -10.324], [-7.752, -2.676, -10.308], [-1.589, 2.614, -10.328], [-6.265, 0.078, -10.296], [-3.134, -0.11, -10.208], [-6.164, 5.454, -10.213], [-7.752, 2.761, -10.258], [-3.123, 1.682, -9.691], [-1.508, 4.431, -9.723], [-3.094, 7.168, -9.679], [-4.675, 4.466, -9.678], [-7.693, 4.567, -9.633], [-6.232, 1.845, -9.608], [-4.741, -0.844, -9.595], [-7.759, -0.873, -9.622], [-1.556, 4.473, -7.808], [-4.637, 4.476, -7.775], [-3.108, 1.776, -7.771], [-3.087, 7.151, -7.771], [-7.756, 4.5, -7.741], [-6.215, 1.809, -7.727], [-7.767, -0.894, -7.741], [-4.69, -0.881, -7.706], [-3.093, 5.37, -7.176], [-3.102, -0.013, -7.184], [-7.778, 2.7, -7.18], [-1.568, 2.685, -7.183], [-4.645, 2.685, -7.168], [-6.197, 5.385, -7.17], [-1.55, 8.067, -7.164], [-6.226, 0.016, -7.134], [-6.218, 0.005, -5.247], [-7.774, 2.692, -5.276], [-3.099, -0.004, -5.275], [-4.655, 2.69, -5.268], [-6.204, 5.377, -5.268], [-0.0, 0.002, -5.266], [-1.557, 2.693, -5.278], [-3.101, 5.376, -5.276], [-7.771, -0.896, -4.677], [-1.553, 4.481, -4.677], [-4.656, -0.896, -4.682], [-6.215, 1.8, -4.679], [-7.762, 4.485, -4.682], [-3.104, 7.17, -4.68], [-3.104, 1.788, -4.682], [-4.654, 4.482, -4.678], [-7.765, -0.897, -2.781], [-1.553, 4.483, -2.781], [-4.659, -0.897, -2.781], [-6.212, 1.793, -2.781], [-7.765, 4.483, -2.781], [-3.106, 7.173, -2.781], [-3.106, 1.793, -2.781], [-4.659, 4.483, -2.781], [-6.212, 0.0, -2.193], [-7.765, 2.69, -2.193], [-3.106, 0.0, -2.193], [-4.659, 2.69, -2.193], [-6.212, 5.38, -2.193], [0.0, 0.0, -2.193], [-1.553, 2.69, -2.193], [-3.106, 5.38, -2.193], [-6.212, 0.0, -0.294], [-7.765, 2.69, -0.294], [-3.106, 0.0, -0.294], [-4.659, 2.69, -0.294], [-6.212, 5.38, -0.294], [0.0, 0.0, -0.294], [-1.553, 2.69, -0.294], [-3.106, 5.38, -0.294], [-7.765, -0.897, 0.294], [-1.553, 4.483, 0.294], [-4.659, -0.897, 0.294], [-6.212, 1.793, 0.294], [-7.765, 4.483, 0.294], [-3.106, 7.173, 0.294], [-3.106, 1.793, 0.294], [-4.659, 4.483, 0.294], [-7.765, -0.897, 2.193], [-1.553, 4.483, 2.193], [-4.659, -0.897, 2.193], [-6.212, 1.793, 2.193], [-7.765, 4.483, 2.193], [-3.106, 7.173, 2.193], [-3.106, 1.793, 2.193], [-4.659, 4.483, 2.193], [-6.212, 0.0, 2.781], [-7.765, 2.69, 2.781], [-3.106, 0.0, 2.781], [-4.659, 2.69, 2.781], [-6.212, 5.38, 2.781], [0.0, 0.0, 2.781], [-1.553, 2.69, 2.781], [-3.106, 5.38, 2.781], [-6.218, 0.0, 4.682], [-7.769, 2.686, 4.678], [-3.107, 0.004, 4.679], [-4.651, 2.686, 4.68], [-6.213, 5.381, 4.678], [-0.003, 0.004, 4.681], [-1.56, 2.694, 4.683], [-3.102, 5.377, 4.681], [-7.777, -0.89, 5.273], [-1.552, 4.48, 5.29], [-4.659, -0.892, 5.264], [-6.211, 1.801, 5.264], [-7.768, 4.48, 5.262], [-3.112, 7.17, 5.266], [-3.101, 1.792, 5.293], [-4.656, 4.48, 5.262], [-4.651, 4.477, 7.151], [-4.661, -0.893, 7.161], [-7.772, 4.485, 7.156], [-3.124, 7.164, 7.159], [-6.212, 1.812, 7.154], [-7.781, -0.886, 7.174], [-3.098, 1.79, 7.215], [-1.547, 4.475, 7.209], [-6.205, 5.373, 7.723], [-6.218, 0.019, 7.722], [-0.019, -0.003, 7.723], [-4.664, 2.698, 7.771], [-3.116, 5.378, 7.768], [-7.755, 2.702, 7.774], [-3.111, -0.016, 7.786], [-1.551, 2.688, 7.831], [-6.203, 5.37, 9.603], [-6.226, 0.044, 9.591], [-0.04, -0.006, 9.592], [-4.668, 2.706, 9.667], [-3.129, 5.379, 9.662], [-7.748, 2.722, 9.695], [-3.127, -0.036, 9.719], [-1.546, 2.689, 9.82], [-7.788, 4.563, 10.229], [-4.751, -0.925, 10.225], [-6.206, 1.789, 10.308], [-3.086, 7.166, 10.308], [-4.682, 4.494, 10.313], [-7.693, -0.936, 10.277], [-3.158, 1.764, 10.321], [-1.553, 4.552, 10.31], [-6.308, -1.675, 12.42], [-4.142, 1.876, 12.719], [-2.093, 5.422, 12.698], [-6.252, 0.734, 13.052], [-0.594, -0.251, 13.04], [-4.23, 4.292, 13.107], [-1.383, 2.644, 13.056], [-7.14, 3.604, 13.183], [-3.528, -0.914, 13.165], [-7.468, 1.396, 15.206], [-1.788, 0.482, 15.195], [-5.372, 4.956, 15.297], [-6.586, -1.526, 15.612], [-4.52, 2.087, 15.68], [-2.449, 5.664, 15.675], [-1.476, 2.706, 16.117], [-7.236, 3.639, 16.118], [-3.611, -0.845, 16.117], [-8.531, 4.351, 18.0], [-4.894, -0.078, 17.982], [-2.846, 3.547, 17.9], [-5.532, 5.046, 18.449], [-1.9, 0.557, 18.415], [-7.594, 1.473, 18.433], [-6.689, -1.462, 18.771], [-4.603, 2.169, 18.877], [-2.602, 5.746, 18.973]]}}, {"contact_face": "(11-20)", "contact_strains_percent": [-0.7, -1.6], "area_angstrom2": 58.5, "formula": "Al63Ga25N63Y15", "electron_barrier_eV": 2.27, "hole_barrier_eV": 3.34, "interface_energy_J_per_m2": 1.88, "rough_electron_barrier_at_the_opposite_face_eV": 2.15, "k_mesh": [4, 4, 1], "largest_force_eV_per_angstrom": 0.047, "relaxation_settled": true, "thickest_mixed_layer_angstrom": 0.0, "contact_atoms": 40, "contact_atoms_over_3.6_angstrom_from_the_semiconductors": 30, "structure_from_the_learned_potential": {"lattice_angstrom": [[-1.553, 8.069, 0.0], [-6.212, -5.38, 0.0], [2.119, -0.875, 37.634]], "species": ["Ga", "Y", "Ga", "Ga", "Ga", "Ga", "Y", "Y", "Y", "Y", "N", "N", "N", "N", "N", "N", "N", "Al", "Al", "Al", "Al", "Al", "Al", "Al", "N", "N", "N", "N", "N", "N", "N", "Al", "Al", "Al", "Al", "Al", "Al", "Al", "N", "N", "N", "N", "N", "N", "N", "Al", "Al", "Al", "Al", "Al", "Al", "Al", "N", "N", "N", "N", "N", "N", "N", "Al", "Al", "Al", "Al", "Al", "Al", "Al", "N", "N", "N", "N", "N", "N", "N", "Al", "Al", "Al", "Al", "Al", "Al", "Al", "N", "N", "N", "N", "N", "N", "N", "Al", "Al", "Al", "Al", "Al", "Al", "Al", "N", "N", "N", "N", "N", "N", "N", "Al", "Al", "Al", "Al", "Al", "Al", "Al", "N", "N", "N", "N", "N", "N", "N", "Al", "Al", "Al", "Al", "Al", "Al", "Al", "N", "N", "N", "N", "N", "N", "N", "Al", "Al", "Al", "Al", "Al", "Al", "Al", "Ga", "Ga", "Ga", "Ga", "Y", "Y", "Y", "Y", "Ga", "Ga", "Ga", "Ga", "Y", "Y", "Ga", "Ga", "Ga", "Ga", "Y", "Y", "Ga", "Ga", "Ga", "Ga", "Y", "Y", "Ga", "Ga", "Ga", "Ga"], "cartesian_positions_angstrom": [[-2.326, 5.12, -14.792], [-1.834, 1.062, -14.681], [-4.495, 2.572, -14.247], [-6.953, 2.046, -14.222], [-3.674, -1.542, -14.089], [-6.223, -1.942, -14.046], [-2.871, 6.928, -12.223], [-4.836, -3.976, -12.225], [-4.802, 0.487, -12.165], [-2.665, 3.497, -12.1], [-4.636, 2.694, -10.5], [-3.051, 5.393, -10.393], [-0.061, 0.011, -10.385], [-3.122, -0.056, -10.352], [-6.131, 0.019, -10.304], [-4.686, -2.775, -10.271], [-1.611, 2.747, -10.248], [-6.235, 1.823, -9.729], [-4.63, 4.483, -9.701], [-3.117, 1.749, -9.676], [-6.299, -3.58, -9.653], [-1.468, 4.545, -9.639], [-4.651, -0.994, -9.641], [-1.581, -0.87, -9.559], [-6.213, 1.813, -7.83], [-4.635, 4.477, -7.817], [-3.122, 1.777, -7.797], [-1.543, 4.505, -7.771], [-6.232, -3.596, -7.774], [-4.652, -0.915, -7.768], [-1.557, -0.9, -7.732], [-4.662, 2.689, -7.181], [-4.659, -2.711, -7.178], [-1.565, 2.695, -7.176], [-6.198, 0.015, -7.175], [-6.201, -5.375, -7.152], [-3.102, 5.366, -7.146], [-3.123, -0.001, -7.141], [-4.658, -2.698, -5.29], [-6.208, 0.005, -5.289], [-3.108, 0.001, -5.27], [-4.661, 2.689, -5.294], [0.004, -0.003, -5.277], [-1.558, 2.69, -5.289], [-3.108, 5.375, -5.273], [-6.214, -3.586, -4.675], [-1.549, 4.483, -4.674], [-4.661, -0.902, -4.674], [-6.209, 1.792, -4.669], [-1.553, -0.898, -4.669], [-3.108, 1.796, -4.671], [-4.662, 4.479, -4.67], [-6.212, -3.586, -2.781], [-1.553, 4.483, -2.781], [-4.659, -0.897, -2.781], [-6.212, 1.793, -2.781], [-1.553, -0.897, -2.781], [-3.106, 1.793, -2.781], [-4.659, 4.483, -2.781], [-4.659, -2.69, -2.193], [-6.212, 0.0, -2.193], [-3.106, 0.0, -2.193], [-4.659, 2.69, -2.193], [0.0, 0.0, -2.193], [-1.553, 2.69, -2.193], [-3.106, 5.38, -2.193], [-4.659, -2.69, -0.294], [-6.212, 0.0, -0.294], [-3.106, 0.0, -0.294], [-4.659, 2.69, -0.294], [0.0, 0.0, -0.294], [-1.553, 2.69, -0.294], [-3.106, 5.38, -0.294], [-6.212, -3.586, 0.294], [-1.553, 4.483, 0.294], [-4.659, -0.897, 0.294], [-6.212, 1.793, 0.294], [-1.553, -0.897, 0.294], [-3.106, 1.793, 0.294], [-4.659, 4.483, 0.294], [-6.212, -3.586, 2.193], [-1.553, 4.483, 2.193], [-4.659, -0.897, 2.193], [-6.212, 1.793, 2.193], [-1.553, -0.897, 2.193], [-3.106, 1.793, 2.193], [-4.659, 4.483, 2.193], [-4.659, -2.69, 2.781], [-6.212, 0.0, 2.781], [-3.106, 0.0, 2.781], [-4.659, 2.69, 2.781], [0.0, 0.0, 2.781], [-1.553, 2.69, 2.781], [-3.106, 5.38, 2.781], [-4.66, -2.687, 4.699], [-6.209, 0.004, 4.689], [-3.102, 0.003, 4.688], [-4.656, 2.684, 4.691], [0.003, -0.006, 4.692], [-1.559, 2.687, 4.692], [-3.108, 5.384, 4.694], [-6.218, -3.593, 5.25], [-1.549, 4.485, 5.245], [-4.653, -0.884, 5.257], [-6.207, 1.795, 5.27], [-1.555, -0.89, 5.265], [-3.11, 1.788, 5.274], [-4.657, 4.474, 5.25], [-1.547, 4.488, 7.15], [-6.223, -3.597, 7.162], [-4.66, 4.468, 7.166], [-4.65, -0.874, 7.178], [-1.556, -0.884, 7.194], [-6.197, 1.798, 7.202], [-3.109, 1.78, 7.214], [-4.668, -2.681, 7.658], [-3.105, 5.376, 7.692], [-1.553, 2.702, 7.714], [-7.755, 2.686, 7.747], [-6.218, -0.002, 7.741], [-4.645, 2.691, 7.775], [-3.102, -0.008, 7.794], [-4.695, -2.665, 9.541], [-3.13, 5.369, 9.582], [-1.535, 2.714, 9.622], [-6.247, -0.009, 9.665], [-7.725, 2.682, 9.691], [-4.61, 2.712, 9.772], [-3.095, -0.033, 9.817], [-6.205, -3.579, 10.155], [-4.715, 4.564, 10.146], [-1.613, 4.495, 10.259], [-1.479, -0.959, 10.287], [-4.726, -0.925, 10.265], [-6.176, 1.779, 10.309], [-3.018, 1.798, 10.341], [-4.986, -2.824, 12.508], [-1.402, 2.089, 12.58], [-2.141, 5.979, 12.629], [-5.835, 0.86, 12.709], [-3.13, -0.478, 13.003], [-4.062, 3.408, 13.045], [-6.742, -1.18, 14.88], [-7.474, 2.797, 14.934], [-4.084, -2.778, 14.857], [-3.213, 5.71, 14.872], [-2.338, 1.712, 14.883], [-4.773, 1.238, 14.909], [-4.022, 3.494, 16.977], [-3.175, -0.531, 16.975], [-1.28, 1.957, 17.024], [-2.064, 5.953, 17.002], [-5.153, -2.98, 17.012], [-5.921, 1.011, 17.019], [-7.483, 2.829, 19.143], [-6.705, -1.209, 19.132], [-4.752, 1.187, 19.107], [-3.996, -2.718, 19.105], [-2.442, 1.754, 19.109], [-3.188, 5.696, 19.12], [-3.184, -0.54, 21.238], [-4.035, 3.489, 21.239], [-2.107, 5.906, 21.269], [-1.303, 1.992, 21.209], [-5.912, 1.039, 21.2], [-5.078, -2.956, 21.251]]}, "structure_relaxed_in_r2scan": {"lattice_angstrom": [[-1.553, 8.069, 0.0], [-6.212, -5.38, 0.0], [2.215, -0.838, 37.617]], "species": ["Ga", "Y", "Ga", "Ga", "Ga", "Ga", "Y", "Y", "Y", "Y", "N", "N", "N", "N", "N", "N", "N", "Al", "Al", "Al", "Al", "Al", "Al", "Al", "N", "N", "N", "N", "N", "N", "N", "Al", "Al", "Al", "Al", "Al", "Al", "Al", "N", "N", "N", "N", "N", "N", "N", "Al", "Al", "Al", "Al", "Al", "Al", "Al", "N", "N", "N", "N", "N", "N", "N", "Al", "Al", "Al", "Al", "Al", "Al", "Al", "N", "N", "N", "N", "N", "N", "N", "Al", "Al", "Al", "Al", "Al", "Al", "Al", "N", "N", "N", "N", "N", "N", "N", "Al", "Al", "Al", "Al", "Al", "Al", "Al", "N", "N", "N", "N", "N", "N", "N", "Al", "Al", "Al", "Al", "Al", "Al", "Al", "N", "N", "N", "N", "N", "N", "N", "Al", "Al", "Al", "Al", "Al", "Al", "Al", "N", "N", "N", "N", "N", "N", "N", "Al", "Al", "Al", "Al", "Al", "Al", "Al", "Ga", "Ga", "Ga", "Ga", "Y", "Y", "Y", "Y", "Ga", "Ga", "Ga", "Ga", "Y", "Y", "Ga", "Ga", "Ga", "Ga", "Y", "Y", "Ga", "Ga", "Ga", "Ga", "Y", "Y", "Ga", "Ga", "Ga", "Ga"], "cartesian_positions_angstrom": [[-2.36, 5.197, -14.788], [-1.847, 1.094, -14.671], [-4.538, 2.67, -14.209], [-6.959, 2.059, -14.176], [-3.7, -1.459, -14.1], [-6.213, -1.899, -14.031], [-2.947, 6.991, -12.201], [-4.848, -3.956, -12.231], [-4.843, 0.514, -12.18], [-2.566, 3.494, -12.145], [-4.644, 2.688, -10.439], [-3.053, 5.406, -10.348], [-0.057, 0.014, -10.32], [-3.111, -0.058, -10.31], [-6.136, 0.021, -10.261], [-4.678, -2.771, -10.225], [-1.605, 2.752, -10.199], [-6.233, 1.826, -9.719], [-4.621, 4.479, -9.702], [-3.117, 1.751, -9.687], [-6.292, -3.575, -9.65], [-1.478, 4.549, -9.634], [-4.643, -0.985, -9.649], [-1.573, -0.875, -9.544], [-6.212, 1.813, -7.792], [-4.633, 4.475, -7.786], [-3.123, 1.778, -7.775], [-1.544, 4.508, -7.743], [-6.231, -3.593, -7.746], [-4.653, -0.913, -7.747], [-1.556, -0.899, -7.702], [-4.659, 2.689, -7.183], [-4.657, -2.709, -7.19], [-1.567, 2.696, -7.189], [-6.196, 0.014, -7.181], [-6.201, -5.373, -7.156], [-3.102, 5.368, -7.147], [-3.123, 0.001, -7.151], [-4.656, -2.696, -5.28], [-6.207, 0.006, -5.276], [-3.108, 0.002, -5.26], [-4.66, 2.69, -5.279], [0.004, -0.003, -5.263], [-1.558, 2.692, -5.279], [-3.109, 5.376, -5.258], [-6.214, -3.584, -4.686], [-1.549, 4.483, -4.683], [-4.66, -0.901, -4.683], [-6.208, 1.793, -4.676], [-1.553, -0.896, -4.677], [-3.107, 1.797, -4.679], [-4.662, 4.48, -4.677], [-6.212, -3.586, -2.781], [-1.553, 4.483, -2.781], [-4.659, -0.897, -2.781], [-6.212, 1.793, -2.781], [-1.553, -0.897, -2.781], [-3.106, 1.793, -2.781], [-4.659, 4.483, -2.781], [-4.659, -2.69, -2.193], [-6.212, 0.0, -2.193], [-3.106, 0.0, -2.193], [-4.659, 2.69, -2.193], [0.0, 0.0, -2.193], [-1.553, 2.69, -2.193], [-3.106, 5.38, -2.193], [-4.659, -2.69, -0.294], [-6.212, 0.0, -0.294], [-3.106, 0.0, -0.294], [-4.659, 2.69, -0.294], [0.0, 0.0, -0.294], [-1.553, 2.69, -0.294], [-3.106, 5.38, -0.294], [-6.212, -3.586, 0.294], [-1.553, 4.483, 0.294], [-4.659, -0.897, 0.294], [-6.212, 1.793, 0.294], [-1.553, -0.897, 0.294], [-3.106, 1.793, 0.294], [-4.659, 4.483, 0.294], [-6.212, -3.586, 2.193], [-1.553, 4.483, 2.193], [-4.659, -0.897, 2.193], [-6.212, 1.793, 2.193], [-1.553, -0.897, 2.193], [-3.106, 1.793, 2.193], [-4.659, 4.483, 2.193], [-4.659, -2.69, 2.781], [-6.212, 0.0, 2.781], [-3.106, 0.0, 2.781], [-4.659, 2.69, 2.781], [0.0, 0.0, 2.781], [-1.553, 2.69, 2.781], [-3.106, 5.38, 2.781], [-4.663, -2.688, 4.685], [-6.21, 0.001, 4.678], [-3.103, -0.0, 4.678], [-4.658, 2.682, 4.682], [0.0, -0.008, 4.681], [-1.563, 2.686, 4.68], [-3.109, 5.383, 4.682], [-6.222, -3.594, 5.257], [-1.552, 4.484, 5.258], [-4.655, -0.885, 5.27], [-6.209, 1.791, 5.28], [-1.557, -0.892, 5.28], [-3.111, 1.783, 5.286], [-4.66, 4.474, 5.259], [-1.553, 4.484, 7.147], [-6.23, -3.602, 7.145], [-4.667, 4.469, 7.152], [-4.654, -0.877, 7.17], [-1.557, -0.891, 7.19], [-6.202, 1.79, 7.188], [-3.111, 1.771, 7.201], [-4.68, -2.685, 7.682], [-3.112, 5.37, 7.729], [-1.557, 2.695, 7.743], [-7.754, 2.684, 7.773], [-6.223, -0.007, 7.777], [-4.649, 2.687, 7.789], [-3.105, -0.016, 7.832], [-4.722, -2.667, 9.542], [-3.145, 5.362, 9.606], [-1.547, 2.711, 9.626], [-6.25, -0.01, 9.679], [-7.718, 2.684, 9.683], [-4.616, 2.712, 9.725], [-3.094, -0.045, 9.825], [-6.223, -3.587, 10.214], [-4.749, 4.557, 10.167], [-1.614, 4.491, 10.311], [-1.453, -0.961, 10.323], [-4.74, -0.933, 10.314], [-6.164, 1.782, 10.333], [-3.034, 1.797, 10.358], [-4.902, -2.745, 12.493], [-1.276, 1.984, 12.593], [-2.042, 6.002, 12.602], [-5.8, 1.147, 12.745], [-3.082, -0.4, 12.984], [-3.949, 3.526, 13.058], [-6.642, -1.111, 14.843], [-7.39, 2.897, 14.93], [-3.972, -2.734, 14.843], [-3.112, 5.853, 14.843], [-2.27, 1.838, 14.878], [-4.696, 1.278, 14.899], [-3.92, 3.582, 16.988], [-3.113, -0.462, 16.974], [-1.173, 1.96, 17.005], [-1.972, 5.988, 16.983], [-5.073, -2.854, 16.992], [-5.859, 1.161, 17.007], [-7.401, 2.913, 19.177], [-6.62, -1.126, 19.103], [-4.658, 1.238, 19.085], [-3.913, -2.694, 19.088], [-2.358, 1.869, 19.09], [-3.114, 5.811, 19.088], [-3.096, -0.465, 21.224], [-3.942, 3.577, 21.212], [-2.007, 5.971, 21.239], [-1.235, 2.05, 21.223], [-5.801, 1.129, 21.198], [-5.01, -2.859, 21.246]]}}], "notes_on_the_results": {"notes": ["the search could add or remove atoms at the chemical potentials given, as if from a reservoir, and the interface energy includes what that gained; had the two crystals been their only source, with pure elements left over, the same cells would give 2.04 J/m², or less if those elements reacted in turn"]}, "run_times": ["structure search with the learned potential PET-MAD, 3 runs (166 to 188 atoms): 599 to 712 s each on 16 vCPUs (AMD EPYC, Intel Xeon).", "r²SCAN relaxation in our DFT code, 3 runs (166 to 188 atoms): 261 to 605 s each on 16 vCPUs (Intel Xeon).", "r²SCAN single point in our DFT code (174 atoms): 871 s on 16 vCPUs (Intel Xeon).", "r²SCAN single point in our DFT code, 2 runs (166 to 188 atoms): 145 to 203 s each on 16 vCPUs (Intel Xeon)."]}